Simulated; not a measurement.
{"formula": "NaBr·2H2O", "space_group": "P2_1/c", "property": "point defect", "of": {"defect": "interstitial Br"}, "method": {"name": "HSE06 supercell at one k-point, with the atoms held where r²SCAN+rVV10 left them after a search in PBEsol, and corrected for its size", "program": "VASP 6.6.1, with our DFT code for the band gap and the permittivities, and pydefect 0.10.1 for the correction"}, "notes": ["Charges from +1 to −1 were calculated, in a supercell of 96 atoms whose images lie 10.3 Å apart. There, at one mean-value k-point, away from Γ, VASP relaxed twelve defect structures with PBEsol, and then, with r²SCAN+rVV10, the best at each charge that the defect held. A relaxation stops, often at its first step in the second functional, once it is predicted to gain under 4 meV more in the first or 8 meV in the second, and that gain is counted. One that runs out of steps may have up to 50 meV left. The size correction (after Kumagai and Oba) uses a static permittivity of 4.0 to 5.4 by axis.", "Each charge's spin was chosen at a k-point that splits degenerate levels, and in PBEsol unless another came close there, so a higher one may be the true one. Only its likeliest places were calculated, so a lower one may have been missed. Only the nearest neighbours are listed, so longer bonds may be left out.", "The remaining notes are on the crystal's structure and ground state.", "The gap in r²SCAN+rVV10 is typically 20 to 30% too narrow, by our tests."], "caution": "Some of these results are doubtful; see the notes after them.", "structure": {"cell": {"a": 6.553, "b": 10.271, "c": 6.637, "beta": 115.31}, "sites": [["Na", "4e", 0.0099, 0.1674, 0.4533], ["O", "4e", 0.2073, 0.6851, 0.8303], ["O", "4e", 0.2211, 0.0115, 0.7234], ["H", "4e", 0.2183, 0.5969, 0.7807], ["H", "4e", 0.2434, 0.0405, 0.8714], ["H", "4e", 0.3609, 0.7036, 0.9373], ["H", "4e", 0.3707, 0.5135, 0.2392], ["Br", "4e", 0.2948, 0.1195, 0.2182]], "relaxed_in": "r²SCAN+rVV10", "starting_structure": "a calculated one from the Materials Project"}, "values": {"host_band_gap_eV": 5.74, "stable_charges": [1, 0, -1], "transition_levels": [{"charges": "+1/0", "above_valence_band_eV": 1.99, "below_conduction_band_eV": 3.75}, {"charges": "0/-1", "above_valence_band_eV": 2.15, "below_conduction_band_eV": 3.59}]}, "ground_state": {"method": "r²SCAN+rVV10", "program": "our DFT code", "energy_above_hull_meV_per_atom": 0, "magnetic_order": "none"}, "notes_on_the_results": {"notes": ["VASP then ran HSE06 on three of the defect's structures and on the perfect cell, with the atoms held. Those are the states that were stable in r²SCAN or might become so, and the hybrid hasn't tested any other charge. The valence-band top is the perfect cell's highest level, moved by r²SCAN's step from its k-point to the true top, and the gap of 5.7 eV is HSE06's by our DFT code.", "As the Fermi level rises through the gap, the defect's charge goes from +1 to 0, then −1. (+1/0) lies 1.99 eV above the valence-band top and 3.75 eV below the conduction-band bottom. (0/−1) lies 2.15 eV above the valence-band top and 3.59 eV below the conduction-band bottom.", "Counting from the valence-band top, the study from r²SCAN+rVV10's energies, in the same gap, has (+1/0) at 1.83 eV; (0/−1) at 2.10 eV.", "At a charge of −1, it has 5 H at 2.16 to 3.04 Å and 2 Na at 2.97 to 3.09 Å, and 2 Br atoms have moved 0.9 to 1.2 Å away from it. At a charge of 0, with one unpaired electron and 82% of the atoms' spin on two Br, it has 4 H at 2.27 to 2.69 Å and 1 Na at 3.14 Å, and one Br atom has moved 1.0 Å away from it. At a charge of +1, it has 4 H at 2.43 to 2.74 Å, 2 Br at 2.50 to 2.58 Å and 2 Na at 3.35 to 3.45 Å, and 4 H atoms have moved 0.6 to 0.7 Å away from it.", "At a charge of +1 at least one starting structure didn't settle, or rearranged the whole cell, and is left out.", "The charge 0 is stable by only 0.08 eV, which is within this method's error, so it may not be stable at all. HSE06 often makes so wide a gap too narrow, by a few tenths of an eV or, in the widest, by over 2 eV, so levels may lie further from one edge or both than is given, and one just inside the true gap may be missed."], "on_the_method": {"known_error": "This sort of defect wasn't checked systematically, but donors' levels deeper than 0.1 eV were 0.3 eV from measured ones on average, and anion vacancies' 0.5 eV."}}, "run_times": {"this_property": ["Our DFT code, r²SCAN single point (32 atoms, 24 k-points): 12 s on 4 vCPUs (AMD EPYC).", "Our DFT code, r²SCAN single point (32 atoms, 96 k-points): 10 s on 16 vCPUs (AMD EPYC).", "Our DFT code, r²SCAN single point with band energies, 3 runs (32 atoms, 24 k-points): from 6 s (bands at 20 k-points) to 9 s (bands at 86 k-points) on 16 vCPUs (AMD EPYC), summing to 23 s.", "Our DFT code, HSE06 single point with band energies (32 atoms, 20 k-points, bands at 2 k-points): 92 s on 16 vCPUs (Intel Xeon).", "Our DFT code, r²SCAN single point with band energies (32 atoms, 48 k-points, bands at 4 k-points): 5 s on 16 vCPUs (AMD EPYC).", "Our DFT code, r²SCAN DFPT Γ-point phonons, permittivity and Born charges with their ground state (32 atoms, 24 k-points, further k-points of its own for the field's response): 45 s on 16 vCPUs (Intel Xeon).", "pydefect, finite-size charge corrections, 15 runs: 2 to 3 s each on 4 vCPUs, summing to 31 s.", "Its runs, timed or not, include those on the perfect crystal, and the semilocal search for the defect's structures."]}}